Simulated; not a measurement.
{"formula": "LiFePO4", "space_group": "Cmcm", "property": "infrared spectrum", "method": {"name": "r²SCAN+U (U = 2.5 eV on Fe), from the harmonic vibrations at Γ and the Born charges, with those charges from Berry phases, and with the electronic permittivity in HSE06", "program": "dft", "known_error": "In our tests of r²SCAN on 200 measured infrared and Raman lines of 41 crystals, half of the frequencies were within 1.6% and nine in ten within 7%, soft ones worst, but no intensity was compared with a measurement; none of those tests was on a magnet."}, "notes": ["In our tests HSE06's electronic permittivity was 5% below the measured one in MnO, and 7 to 25% below PBEsol+U's in four oxides.", "By symmetry, the optical modes are 6Ag + 5B1g + 2B2g + 5B3g, seen in Raman spectra alone; 6B1u + 7B2u + 5B3u, seen in infrared spectra alone; and 3Au, seen in neither.", "Only a few kinds of bond are examined in naming a mode's motion, so it may also stretch others.", "The lines are at their harmonic, transverse frequencies. Stability away from Γ wasn't calculated. Intensities are areas, averaged over directions and for a mole of the formula as it's written. A relative one has the largest as 100, and is null where symmetry forbids the line. Brackets give the direction of the field that is absorbed. Only the main shares of the kinetic energy are given.", "The remaining notes are on the crystal's structure and ground state.", "The measured crystal that matches it was made under high pressure, and may be only metastable at normal pressure.", "A real form can lie above another if it is made at high pressure or temperature. DFT can also misrank two forms, as r²SCAN puts rutile above anatase, and hcp Co above bcc.", "In our tests on oxides, the gap in r²SCAN with a U missed measured ones by 0.5 eV on average, and was about as often too wide as too narrow.", "r²SCAN+U can choose the wrong magnetic order, or give one to a crystal that really has none."], "caution": "Some of these results are doubtful; see the notes after them.", "structure": {"cell": {"a": 5.588, "b": 8.252, "c": 6.15}, "sites": [["Li", "4c", 0, 0.3358, 0.25], ["Fe", "4a", 0, 0, 0], ["P", "4c", 0, 0.6494, 0.25], ["O", "8f", 0, 0.2458, 0.5449], ["O", "8g", 0.2217, 0.5349, 0.25]], "relaxed_in": "r²SCAN+U (U = 2.5 eV on Fe)", "starting_structure": "a measured one from the Crystallography Open Database"}, "values": {"infrared_active_lines": 18, "strongest_line_cm-1": 955, "its_intensity_km_per_mol": 1063, "total_intensity_km_per_mol": 4648, "highest_polar_longitudinal_frequency_cm-1": 1160, "lines": [{"frequency_cm-1": 129, "symmetry": "B3g", "relative_intensity": null, "raman_active": true, "kinetic_energy": "O 59%, P 30%", "motion": "shifts PO₄ groups"}, {"frequency_cm-1": 157, "symmetry": "Au", "relative_intensity": null, "raman_active": false, "kinetic_energy": "Fe 98%"}, {"frequency_cm-1": 170, "symmetry": "B1u (∥ c)", "relative_intensity": 3, "raman_active": false, "kinetic_energy": "Fe 65%, O 29%"}, {"frequency_cm-1": 173, "symmetry": "B1g", "relative_intensity": null, "raman_active": true, "kinetic_energy": "O 74%, Li 22%", "motion": "turns PO₄ groups"}, {"frequency_cm-1": 177, "symmetry": "B3u (∥ a)", "relative_intensity": 22, "raman_active": false, "kinetic_energy": "O 63%, Fe 22%"}, {"frequency_cm-1": 195, "symmetry": "B1u (∥ c)", "relative_intensity": 5, "raman_active": false, "kinetic_energy": "Fe 76%", "motion": "stretches Fe–O"}, {"frequency_cm-1": 220, "symmetry": "Au", "relative_intensity": null, "raman_active": false, "kinetic_energy": "O 98%", "motion": "turns PO₄ groups"}, {"frequency_cm-1": 227, "symmetry": "B1g", "relative_intensity": null, "raman_active": true, "kinetic_energy": "O 60%, P 28%", "motion": "shifts PO₄ groups"}, {"frequency_cm-1": 237, "symmetry": "B3u (∥ a)", "relative_intensity": 22, "raman_active": false, "kinetic_energy": "O 62%, Li 29%"}, {"frequency_cm-1": 240, "symmetry": "B2u (∥ b)", "relative_intensity": 3, "raman_active": false, "kinetic_energy": "Fe 96%"}, {"frequency_cm-1": 243, "symmetry": "B1g", "relative_intensity": null, "raman_active": true, "kinetic_energy": "Li 65%, O 33%"}, {"frequency_cm-1": 249, "symmetry": "Ag", "relative_intensity": null, "raman_active": true, "kinetic_energy": "O 63%, P 33%", "motion": "shifts PO₄ groups"}, {"frequency_cm-1": 252, "symmetry": "B3u (∥ a)", "relative_intensity": 0, "raman_active": false, "kinetic_energy": "Li 55%, Fe 33%"}, {"frequency_cm-1": 269, "symmetry": "B2g", "relative_intensity": null, "raman_active": true, "kinetic_energy": "O 100%", "motion": "turns PO₄ groups"}, {"frequency_cm-1": 298, "symmetry": "B2u (∥ b)", "relative_intensity": 24, "raman_active": false, "kinetic_energy": "Fe 61%, O 31%"}, {"frequency_cm-1": 342, "symmetry": "B1u (∥ c)", "relative_intensity": 11, "raman_active": false, "kinetic_energy": "O 77%, Fe 20%", "motion": "turns PO₄ groups"}, {"frequency_cm-1": 351, "symmetry": "B3g", "relative_intensity": null, "raman_active": true, "kinetic_energy": "O 84%", "motion": "turns PO₄ groups"}, {"frequency_cm-1": 380, "symmetry": "Ag", "relative_intensity": null, "raman_active": true, "kinetic_energy": "Li 83%, O 16%"}, {"frequency_cm-1": 398, "symmetry": "B2u (∥ b)", "relative_intensity": 14, "raman_active": false, "kinetic_energy": "Li 85%"}, {"frequency_cm-1": 425, "symmetry": "Au", "relative_intensity": null, "raman_active": false, "kinetic_energy": "O 100%", "motion": "bends PO₄ groups"}, {"frequency_cm-1": 428, "symmetry": "B2g", "relative_intensity": null, "raman_active": true, "kinetic_energy": "O 100%", "motion": "bends PO₄ groups"}, {"frequency_cm-1": 442, "symmetry": "Ag", "relative_intensity": null, "raman_active": true, "kinetic_energy": "O 97%", "motion": "bends PO₄ groups"}, {"frequency_cm-1": 452, "symmetry": "B1u (∥ c)", "relative_intensity": 24, "raman_active": false, "kinetic_energy": "Li 88%"}, {"frequency_cm-1": 459, "symmetry": "B3g", "relative_intensity": null, "raman_active": true, "kinetic_energy": "Li 71%, O 28%"}, {"frequency_cm-1": 505, "symmetry": "B2u (∥ b)", "relative_intensity": 13, "raman_active": false, "kinetic_energy": "O 86%", "motion": "bends PO₄ groups"}, {"frequency_cm-1": 528, "symmetry": "B3u (∥ a)", "relative_intensity": 5, "raman_active": false, "kinetic_energy": "O 66%, P 32%", "motion": "bends PO₄ groups"}, {"frequency_cm-1": 548, "symmetry": "B1g", "relative_intensity": null, "raman_active": true, "kinetic_energy": "O 75%, P 25%", "motion": "bends PO₄ groups"}, {"frequency_cm-1": 580, "symmetry": "B2u (∥ b)", "relative_intensity": 15, "raman_active": false, "kinetic_energy": "O 71%, P 29%", "motion": "bends PO₄ groups"}, {"frequency_cm-1": 596, "symmetry": "B1u (∥ c)", "relative_intensity": 12, "raman_active": false, "kinetic_energy": "O 70%, P 26%", "motion": "bends PO₄ groups"}, {"frequency_cm-1": 604, "symmetry": "Ag", "relative_intensity": null, "raman_active": true, "kinetic_energy": "O 68%, P 22%", "motion": "bends PO₄ groups"}, {"frequency_cm-1": 624, "symmetry": "B3g", "relative_intensity": null, "raman_active": true, "kinetic_energy": "O 74%, P 16%", "motion": "bends PO₄ groups"}, {"frequency_cm-1": 933, "symmetry": "B2u (∥ b)", "relative_intensity": 11, "raman_active": false, "kinetic_energy": "O 92%", "motion": "stretches P–O"}, {"frequency_cm-1": 936, "symmetry": "B1g", "relative_intensity": null, "raman_active": true, "kinetic_energy": "O 58%, P 42%", "motion": "stretches P–O antisymmetrically"}, {"frequency_cm-1": 941, "symmetry": "Ag", "relative_intensity": null, "raman_active": true, "kinetic_energy": "O 90%", "motion": "stretches P–O"}, {"frequency_cm-1": 955, "symmetry": "B3u (∥ a)", "relative_intensity": 100, "raman_active": false, "kinetic_energy": "O 56%, P 43%", "motion": "stretches P–O antisymmetrically"}, {"frequency_cm-1": 1017, "symmetry": "Ag", "relative_intensity": null, "raman_active": true, "kinetic_energy": "O 65%, P 35%", "motion": "stretches P–O antisymmetrically"}, {"frequency_cm-1": 1044, "symmetry": "B2u (∥ b)", "relative_intensity": 81, "raman_active": false, "kinetic_energy": "O 65%, P 35%", "motion": "stretches P–O antisymmetrically"}, {"frequency_cm-1": 1050, "symmetry": "B1u (∥ c)", "relative_intensity": 74, "raman_active": false, "kinetic_energy": "O 60%, P 40%", "motion": "stretches P–O antisymmetrically"}, {"frequency_cm-1": 1100, "symmetry": "B3g", "relative_intensity": null, "raman_active": true, "kinetic_energy": "O 56%, P 44%", "motion": "stretches P–O antisymmetrically"}]}, "ground_state": {"method": "r²SCAN+U", "program": "dft", "energy_above_hull_meV_per_atom": 12, "magnetic_order": "antiferromagnetic"}, "notes_on_the_results": {"notes": ["The second strongest line, at 1044 cm⁻¹, is 81% as strong as the strongest, so a small error could make them change places.", "The Born charges, as means over directions and each element's atoms, are 1.11 for Li, 2.41 for Fe, 3.58 for P and −1.77 for O. A line's dipole needn't follow from the mean Born charges, since their principal values run from −2.75 to −1.17 for O.", "The remaining notes are on the crystal's structure and ground state.", "The crystal lies 12 meV per atom above another structure of this formula, a measured one (COD 4001845) in space group Pnma.", "In rougher runs, whose k-points may differ, another magnetic order lies only 1.5 meV per Fe above the one that is given, and has a gap in r²SCAN+U that is about 0.6 eV narrower."]}, "run_times": {"this_property": ["r²SCAN+U finite-difference Γ-point phonons with their ground state (14 atoms, 60 k-points, spin-polarised): 6.2 min on 16 vCPUs (Intel Xeon).", "r²SCAN+U single point with Berry-phase polarisation, 8 runs (14 atoms, 100 k-points, spin-polarised): 19 to 53 s each on 4 vCPUs (Intel Xeon), summing to 5.3 min.", "r²SCAN+U single point with Berry-phase polarisation, 9 runs (14 atoms, 100 k-points, spin-polarised): 16 to 32 s each on 16 vCPUs (Intel Xeon), summing to 3.7 min.", "HSE06 single point (14 atoms, 3×3×3 k-mesh, spin-polarised): 52 s on 16 vCPUs (Intel Xeon).", "HSE06 DFPT permittivity and Born charges with their ground state (14 atoms, 3×3×3 k-mesh, further k-points of its own for the field's response, spin-polarised): 5.8 min on 16 vCPUs (Intel Xeon).", "Together these used 4.8 vCPU-hours."]}}